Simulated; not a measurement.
{"formula": "Ca3CoMnO6", "space_group": "C2/c", "property": "refractive index and optical absorption", "method": {"name": "r²SCAN+U by independent particles, moved to HSE06's gap, without excitons, local fields, phonons or spin–orbit coupling", "program": "dft", "known_error": "We have no test on magnets, and in our tests on 54 other crystals with direct gaps over 1.2 eV, it missed the refractive index measured below the gap by 3% on average."}, "notes": ["In a magnet one shift for all transitions is crude, and those within an ion's own shell, which colour many such crystals, are missing.", "The onsets share the error of HSE06's gap. In our tests on 44 magnetic insulators of 3d metals, HSE06 missed the measured gap, mostly an edge of absorption, by 0.7 eV on average, and was usually too wide.", "Coordinates of k are in the reciprocal axes of the conventional cell.", "The remaining notes are on the crystal's structure and ground state.", "In our tests on oxides, the gap in r²SCAN with a U missed measured ones by 0.5 eV on average, and was about as often too wide as too narrow.", "r²SCAN+U can choose the wrong magnetic order, or give one to a crystal that really has none.", "With a U, an order of the d orbitals can distort a crystal far more than it really does."], "structure": {"cell": {"a": 8.809, "b": 9.118, "c": 6.32, "beta": 92.64}, "sites": [["Ca", "4e", 0, 0.1107, 0.25], ["Ca", "8f", 0.1829, 0.43, 0.3877], ["Co", "4e", 0, 0.7454, 0.25], ["Mn", "4c", 0.25, 0.25, 0], ["O", "8f", 0.0644, 0.3508, 0.0434], ["O", "8f", 0.1309, 0.0844, 0.9156], ["O", "8f", 0.2333, 0.3142, 0.7137]], "relaxed_in": "r²SCAN+U (U = 2.3 eV on Co and 1.7 eV on Mn)", "starting_structure": "a measured one from the Crystallography Open Database"}, "values": {"refractive_index_at_long_wavelengths": 2.08, "electronic_permittivity": 4.34, "refractive_index_at_589_nm": 2.15, "refractive_index_at_589_nm_by_polarisation": {"along b": 2.12, "at 35° from c": 2.12, "at 38° from a": 2.21}, "birefringence_at_long_wavelengths": 0.08, "birefringence_at_589_nm": 0.093, "abbe_number": 21, "onset_of_direct_absorption_at_1_per_μm_eV": 3.87, "onset_above_band_gap_eV": 0.34, "onset_of_direct_absorption_at_10_per_μm_eV": 4.03, "direct_absorption_at_589_nm_per_μm": 0, "efficiency_of_an_ideal_solar_cell_0.5_μm_thick_by_direct_absorption_percent": 0.3}, "ground_state": {"method": "r²SCAN+U", "program": "dft", "energy_above_hull_meV_per_atom": 0, "magnetic_order": "ferrimagnetic"}, "notes_on_the_results": {"notes": ["Every transition is moved up by 1.00 eV, which makes the least direct gap 3.60 eV, as in HSE06. The band gap in HSE06 is 3.53 eV, and without phonons nothing is absorbed between the two.", "The transition across r²SCAN+U's least direct gap, at the zone-boundary point k = (0, 1, 0), is forbidden or nearly so: its Kane energy 2|p|²/m is under 0.01 eV. The first transition at that point whose mean Kane energy is 1 eV or more lies 1.56 eV higher.", "Some polarisation reaches 1 per μm at 3.76 eV, and at 3.92 eV all of them do, a spread of 0.15 eV.", "Up to 11 eV, the mean ε₂, smoothed, has peaks of 4.5 at 5.0 eV, 4.1 at 6.7 eV and 4.5 at 9.0 eV.", "The remaining notes are on the crystal's structure and ground state.", "The crystal's relaxation began in space group R-3c with 22 atoms in the primitive cell, and didn't keep that symmetry."]}, "run_times": {"this_property": ["HSE06 single point (22 atoms, 32 k-points, spin-polarised): 6.0 min on 16 vCPUs (AMD EPYC).", "r²SCAN+U single point with independent-particle optics, 2 runs (22 atoms, 144 k-points, spin-polarised): 61 s (1 k-point for the optics, 83 empty bands) and 13 min (109 empty bands) on 16 vCPUs.", "Together these used 5.2 vCPU-hours."]}}